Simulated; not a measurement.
{"material": "amorphous In₇₄Hf₂₁Sn₅ oxide", "nominal_atomic_percent": {"Hf": 7.98, "In": 28.14, "O": 61.98, "Sn": 1.9}, "how_its_cells_were_made": "The learned potential PET-MAD-S 1.6 cooled 6 melts of about 100 atoms (starting temperature 4200 to 4300 K) at 92 to 820 K/ps, with its pressure corrected to DFT's, to 45% of their starting temperature, and then to 300 K in a few ps. VASP, in r²SCAN+rVV10 without spin, then relaxed each glass's atoms and volume at 0 K. Springs kept the hot anions from pairing. So fast a quench leaves more disorder than a real glass has, and the composition may really crystallise or unmix.", "cell": "Number 5 of 6. One cell's values scatter about the glass's.", "atoms_in_the_cell": {"Hf": 8, "In": 28, "O": 62, "Sn": 2}, "structure": {"method": "A learned potential's quench, last relaxed in r²SCAN+rVV10 by our DFT code.", "cubic_cell_side_angstrom": 11.029, "positions_angstrom": {"Hf": [[8.75, 6.95, 6.01], [6.9, 4.22, 5.18], [0.63, 6.36, 8.74], [0.41, 4.22, 5.48], [6.62, 4.66, 10.08], [0.62, 1.54, 9.73], [3.59, 5.74, 4.98], [9.47, 4.4, 7.91]], "In": [[0.15, 9.61, 8.08], [1.84, 4.24, 1.77], [7.92, 9.87, 6.41], [3.91, 2.03, 0.19], [2.97, 8.0, 2.53], [5.8, 8.01, 4.53], [8.34, 5.21, 2.73], [5.53, 10.71, 3.0], [0.12, 0.94, 5.81], [3.07, 2.24, 4.03], [4.92, 4.85, 2.13], [0.25, 6.78, 3.48], [3.43, 9.42, 9.93], [9.72, 3.77, 0.02], [9.1, 0.04, 0.08], [6.47, 7.92, 0.46], [8.87, 7.74, 9.38], [2.57, 8.79, 6.04], [8.72, 8.78, 2.93], [5.45, 6.82, 7.79], [6.21, 10.7, 9.84], [0.17, 1.56, 2.12], [3.59, 6.04, 10.59], [5.42, 0.74, 6.18], [3.23, 3.94, 7.99], [8.48, 1.63, 4.42], [7.01, 2.15, 1.45], [8.44, 1.47, 8.28]], "O": [[9.01, 8.67, 4.91], [2.12, 7.18, 4.53], [4.63, 6.59, 3.34], [4.23, 7.45, 6.11], [9.71, 9.71, 1.45], [10.38, 6.04, 5.21], [6.36, 10.09, 5.05], [0.94, 10.1, 6.16], [10.11, 2.73, 9.18], [6.9, 7.8, 6.63], [4.12, 9.27, 3.67], [5.18, 9.41, 0.06], [2.2, 5.29, 9.27], [4.09, 7.6, 9.22], [2.38, 6.33, 1.32], [5.2, 0.95, 1.36], [1.07, 1.5, 7.67], [10.13, 5.42, 9.85], [5.53, 6.06, 0.53], [2.26, 2.0, 2.12], [7.55, 1.13, 10.32], [1.76, 10.55, 9.19], [0.55, 4.69, 3.32], [10.05, 0.16, 9.17], [4.94, 4.97, 8.85], [9.49, 6.88, 2.31], [7.45, 0.65, 2.88], [4.26, 0.4, 9.59], [0.42, 4.84, 7.47], [10.01, 3.13, 6.39], [5.22, 5.02, 5.91], [3.8, 10.38, 6.9], [6.78, 0.11, 7.81], [9.22, 2.01, 1.19], [10.34, 0.84, 3.82], [10.93, 8.21, 10.05], [7.99, 4.68, 0.69], [5.81, 3.17, 0.03], [2.47, 9.05, 0.66], [1.41, 7.89, 7.7], [9.25, 8.9, 7.64], [7.77, 3.59, 8.85], [6.89, 2.3, 5.75], [7.06, 6.7, 9.53], [0.59, 3.04, 0.43], [9.08, 0.64, 6.34], [2.56, 2.34, 9.55], [6.7, 8.65, 2.48], [3.42, 4.25, 3.52], [6.48, 3.86, 3.0], [7.86, 9.25, 10.47], [4.01, 2.2, 7.08], [3.56, 4.09, 0.65], [8.79, 3.72, 4.1], [1.27, 2.43, 4.91], [4.65, 1.12, 4.3], [2.42, 4.58, 6.1], [0.43, 0.25, 0.42], [7.41, 6.28, 4.38], [0.84, 8.56, 2.62], [9.66, 6.51, 7.8], [8.01, 5.06, 6.62]], "Sn": [[2.95, 0.78, 8.02], [0.5, 9.19, 0.75]]}}, "density": {"method": "The volume that VASP's r²SCAN+rVV10 gave after the learned potential's quench.", "known_error": "It was 4% from the measured density (root mean square) in 45 oxide glasses and dense films.", "g_per_cm3": 7.27}, "thermal_conductivity": {"method": "Calculated by the harmonic theory of Allen and Feldman, in r²SCAN+rVV10 without spin, by our plane-wave PAW DFT code. That relaxed the cell's atoms again at its volume, to 0.003 eV/Å, and found its force constants by perturbation theory, at 500 eV and Γ. They were interpolated to 4×4×4 wavevectors, with the long-ranged forces of the Born charges. A mode's diffusivity sums its couplings to the others by the heat flux, and we gave that sum's delta function a Gaussian's standard deviation of 1 meV, which is four spacings of the lower half of the modes. The modes have Bose–Einstein statistics, and the structure is frozen at every temperature. Anharmonicity, the long free paths of sound waves, any electrons' heat and a film's interfaces are left out.", "known_error": "It usually reads low, and it failed its check on films. For about 55 bulk oxide glasses at room temperature, it gave a median 0.8 of the measured value, and 0.65 to 1.1 for eight in ten. About a quarter of those were measured as diffusivities, which we multiplied by our own heat capacities. For 19 oxide and nitride films the median was 0.8 too, but that range was 0.5 to 1.6, and it predicted the changes between one laboratory's films no better than assuming none. In–Zn and In–Ga–Zn oxides read 0.45 to 0.75, and no oxide of Hf or Zr could be checked. Other temperatures are nearly unchecked, and the cold values can be much lower still, as Si₃N₄'s was at 100 K.", "at_300_k_w_per_m_k": 0.768, "along_x_y_and_z_at_300_k_w_per_m_k": [0.823, 0.768, 0.714], "by_temperature_w_per_m_k": {"100 K": 0.42, "150 K": 0.557, "200 K": 0.654, "250 K": 0.721, "300 K": 0.768, "400 K": 0.826, "500 K": 0.857, "600 K": 0.875}}, "dielectric_response": {"method": "Perturbation theory in r²SCAN+rVV10 by our DFT code, on a shifted 2×2×2 mesh, with the ions' part from the harmonic modes at Γ. One soft mode can dominate that part in a cell.", "known_error": "These weren't themselves checked against measurements. In 356 oxide cells both constants were a median 2% above those of a method in VASP, whose static constant erred by about 25% against measured oxides. That one was 1.6 to 1.8 times too high for five of nine films with much La or Zr, and only 0.4 to 0.6 of the four highest measured constants, those of Nb₂O₅, SrTa₂O₆, LaLuO₃ and a bismuth borate.", "electronic_dielectric_constant": 4.39, "static_dielectric_constant": 16.4, "mean_born_charges_e": {"Hf": 4.86, "In": 3.29, "O": -2.24, "Sn": 3.87}}, "notes_on_the_results": {"remarks": ["2 of the 6 melts showed Bragg peaks at first, and ended amorphous only when cooled again, faster."]}, "run_times": ["r²SCAN+rVV10 relaxation, perturbation theory with a field and Allen–Feldman sums in our DFT code (100 atoms): 674 s on 16 vCPUs (AMD EPYC)."]}